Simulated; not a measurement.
{"formula": "Pt6Cu5Si", "space_group": "Immm", "property": "electric field gradients and quadrupole couplings", "method": {"name": "r²SCAN", "program": "dft", "known_error": "These runs use's own PAW data, which differ from the ground state's."}, "notes": ["The gradients are for atoms at rest. Vzz is the tensor's principal value of largest size. A coupling is the size of eQVzz/h, for the isotope's tabulated quadrupole moment Q (Stone, IAEA, INDC(NDS)-0833, 2021). A site's number counts its element's sites in the structure's order.", "Spin–orbit coupling is left out, which can move the gradients at and beside Pt. In our tests it moved some heavy elements' by next to nothing, and Bi's in Bi₂Se₃ by over half."], "caution": "Some of these results are doubtful; see the notes after them.", "structure": {"cell": {"a": 4.005, "b": 6.815, "c": 11.821}, "sites": [["Pt", "4g", 0, 0.2776, 0], ["Pt", "8l", 0, 0.2349, 0.3367], ["Cu", "2b", 0, 0.5, 0.5], ["Cu", "4i", 0, 0, 0.1572], ["Cu", "4j", 0.5, 0, 0.3156], ["Si", "2c", 0.5, 0.5, 0]], "relaxed_in": "r²SCAN", "starting_structure": "a guess, made by putting other elements into another crystal's structure, and relaxing or resizing it with learned potentials"}, "values": {"sites": {"Pt1": {"Vzz_1e21_V_per_m2": -10.5, "asymmetry": 0.96, "Vzz_axis": "along c"}, "Pt2": {"Vzz_1e21_V_per_m2": 7.77, "asymmetry": 0.61, "Vzz_axis": "at 34° to its shortest bond (to Si)"}, "Cu1": {"Vzz_1e21_V_per_m2": -1.03, "asymmetry": 0.6, "isotope": "63Cu", "quadrupole_coupling_size_MHz": 5.48, "highest_NQR_line_MHz": 2.9}, "Cu2": {"Vzz_1e21_V_per_m2": null}, "Cu3": {"Vzz_1e21_V_per_m2": 1.43, "asymmetry": 0.28, "isotope": "63Cu", "quadrupole_coupling_size_MHz": 7.61, "highest_NQR_line_MHz": 3.86}, "Si": {"Vzz_1e21_V_per_m2": -1.03, "asymmetry": 0.35}}}, "ground_state": {"method": "r²SCAN", "program": "dft", "energy_above_hull_meV_per_atom": 0, "magnetic_order": "none"}, "notes_on_the_results": {"notes": ["In 10²¹ V/m², Vzz comes out as −0.27 (asymmetry 0.08) at Cu2. That isn't given as a value, since it changes much with the k-points.", "By Löwdin's projections in the DFT code, Pt1's d orbitals hold 9.12 electrons, and dxy + dx²−y² − (dxz + dyz)/2 − dz² is −0.05, with z along the axis of Vzz; Pt2's d orbitals hold 9.16 electrons, and dxy + dx²−y² − (dxz + dyz)/2 − dz² is −0.03, with z along the axis of Vzz. These counts move charge from anions to cations, so they compare only between sites with like neighbours, and to about 0.03 electron. A positive imbalance makes Vzz more positive, but uneven p orbitals, which aren't counted, often outweigh it.", "The gradient at Pt1 and Pt2 is what is left of large parts that cancel.", "At Cu1, Cu3 and Si, a coarser mesh of k-points may change the gradient by up to a quarter, or by 0.04 × 10²¹ V/m² where it is small.", "We haven't compared a gradient at Pt1 and Pt2 with measurement, so the known error doesn't cover it.", "Where the asymmetry is near 1, Vzz's sign and axis say little.", "The remaining notes are on the crystal's structure and ground state.", "Learned potentials relaxed some other structures of this formula and put them higher, and DFT didn't calculate them, so one may still be lower."]}, "run_times": {"this_property": ["r²SCAN single point with electric field gradients (12 atoms, 1,152 k-points): 88 s on 4 vCPUs (Intel Xeon).", "r²SCAN single point with electric field gradients on a coarser k-mesh as a check (12 atoms, 540 k-points): 29 s on 4 vCPUs (Intel Xeon).", "r²SCAN single point (12 atoms, 540 k-points): 62 s on 4 vCPUs (Intel Xeon).", "Together these used 12 vCPU-minutes."]}}